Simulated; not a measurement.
{"material": "amorphous Sc₀.₇Al₀.₃O₁.₅ on Si", "family": "amorphous insulators on silicon, germanium and other cubic channels", "design": {"channel": "Si", "host": "Sc", "guest": "Al", "share": 0.3, "nitrogen": 0}, "what": "one cell of amorphous Sc₀.₇Al₀.₃O₁.₅", "formula": "Al13Sc31O66", "method": "Quenched from the melt with the learned potential PET-MAD, which also gave the vibrations, and relaxed with its cell in r²SCAN (our DFT code). The gap with vibrations is from one snapshot, so its difference from the gap at rest is noisy. A gap is at Γ. It passes over one filled level for every 20 anions, and up to as many empty ones that are spread over fewer than ten atoms. Our DFT code is version 0.2.0, and VASP is version 6.6.1, in our patched build r10. PET-MAD gives forces in two ways, as the gradient of its energy and by a quicker direct prediction, which needn't agree with it. This cell was quenched with the gradient, and the glasses in the method's own check against measurements with the direct forces. The optical permittivity is from r²SCAN in VASP.", "check_against_measurements": {"summary": "This method failed its check, against internal photoemission from one group on 12 channels and photoemission from seven groups on silicon. Between channels, a change in the insulator's conduction edge over the channel's valence edge was 0.68 eV off (root mean square), where 0.5 was allowed and predicting no change gives 0.70. A change of insulator was 0.69 eV off for electrons, against 0.64, and 0.87 for holes, against 0.92. Without silica, both were about twice as far off as predicting no change. Against internal photoemission, the conduction edges of insulators other than silica lay 0.5 eV too low on silicon, on average, and 0.5 eV too high on germanium. Barriers for holes were 0.7 eV too high on average, and Al₂O₃'s and HfO₂'s on silicon 0.9 to 2.3 eV too high. Nine of the alloy channels weren't compared, SiGe among them. The channel's gap, which the barrier for electrons subtracts, is unchecked, as are the density, the permittivity and the bonds.", "properties": {}}, "caveats": ["By our own rule, a cell is partly crystallised if its cations' strongest Bragg peak is over half a perfect crystal's. Glassy ones have 0.15 to 0.4 of it, and some lie between.", "The hybrid's gaps of these glasses can miss those of real films by about 2 eV either way. Silica's is 9.9 eV against a measured 8.9 (Afanas'ev and Stesmans, 2000)."], "quench_ps": 14.7, "partly_crystallised": false, "density_g_cm3": 3.518, "optical_permittivity_zz": 3.798, "gap_ev": {"r2scan": 4.462, "hse06": 5.687, "dielectric_dependent_pbe0": 6.582, "dielectric_dependent_pbe0_with_vibrations": 6.288}, "cations": {"Al": {"anions_around": 4.615, "median_bond_angstrom": 1.819}, "Sc": {"anions_around": 6.129, "median_bond_angstrom": 2.12}}, "largest_force_left_ev_angstrom": 0.057, "structure_from_learned_potential": {"lattice_angstrom": [[10.994, 0.0, 0.0], [0.0, 10.994, 0.0], [0.0, 0.0, 10.994]], "sites_fractional": [["O", 0.8946, 0.6839, 0.3645], ["Al", 0.8364, 0.6292, 0.5051], ["O", 0.0368, 0.9876, 0.1779], ["O", 0.4522, 0.9234, 0.0193], ["Al", 0.7772, 0.4577, 0.853], ["O", 0.5806, 0.8184, 0.238], ["Al", 0.3609, 0.7731, 0.018], ["O", 0.3469, 0.6824, 0.1533], ["O", 0.5264, 0.8025, 0.5102], ["Sc", 0.2705, 0.4917, 0.0986], ["O", 0.6558, 0.5415, 0.2377], ["Sc", 0.6212, 0.9393, 0.1171], ["O", 0.1592, 0.4517, 0.6529], ["Sc", 0.7836, 0.4542, 0.144], ["O", 0.6859, 0.0074, 0.5866], ["O", 0.0342, 0.7607, 0.5624], ["O", 0.9461, 0.4856, 0.8492], ["Sc", 0.479, 0.933, 0.8237], ["Al", 0.2644, 0.0564, 0.6338], ["O", 0.2809, 0.5942, 0.9456], ["O", 0.2348, 0.2126, 0.676], ["Al", 0.6563, 0.8424, 0.5907], ["Al", 0.5447, 0.0964, 0.6004], ["O", 0.7684, 0.5846, 0.9765], ["Sc", 0.9195, 0.1108, 0.2403], ["O", 0.1039, 0.7853, 0.3159], ["O", 0.037, 0.9131, 0.919], ["O", 0.4177, 0.0074, 0.6555], ["Al", 0.1063, 0.6106, 0.599], ["Sc", 0.0014, 0.5959, 0.2343], ["O", 0.6138, 0.829, 0.7465], ["O", 0.379, 0.598, 0.7258], ["Sc", 0.4852, 0.9131, 0.3663], ["O", 0.8237, 0.0839, 0.9237], ["O", 0.8863, 0.4406, 0.2995], ["Sc", 0.4578, 0.5204, 0.8864], ["O", 0.4941, 0.3179, 0.2966], ["Sc", 0.1448, 0.2125, 0.1397], ["O", 0.5288, 0.24, 0.6772], ["Sc", 0.8691, 0.074, 0.5378], ["O", 0.3625, 0.1013, 0.8763], ["Sc", 0.8415, 0.3611, 0.4494], ["Sc", 0.421, 0.6453, 0.5442], ["O", 0.7205, 0.5197, 0.5027], ["O", 0.0765, 0.1988, 0.3145], ["O", 0.5104, 0.0704, 0.2146], ["O", 0.6263, 0.5101, 0.8033], ["Sc", 0.2217, 0.2581, 0.8658], ["Sc", 0.3273, 0.3793, 0.6294], ["O", 0.2918, 0.3119, 0.4568], ["O", 0.3371, 0.2738, 0.1347], ["O", 0.3871, 0.3476, 0.8314], ["O", 0.3216, 0.8658, 0.3504], ["Sc", 0.2643, 0.6867, 0.322], ["Sc", 0.2178, 0.9593, 0.8937], ["O", 0.9094, 0.0069, 0.7121], ["O", 0.9631, 0.2494, 0.56], ["O", 0.1141, 0.6805, 0.758], ["O", 0.8013, 0.3501, 0.97], ["O", 0.8177, 0.171, 0.3854], ["O", 0.0299, 0.2685, 0.8382], ["O", 0.2437, 0.6395, 0.5089], ["Sc", 0.0042, 0.8395, 0.7257], ["Sc", 0.3675, 0.1938, 0.3411], ["O", 0.5106, 0.6896, 0.9757], ["O", 0.959, 0.2282, 0.0921], ["Sc", 0.5716, 0.4667, 0.3848], ["Sc", 0.7309, 0.1946, 0.0297], ["Sc", 0.9422, 0.6446, 0.9428], ["O", 0.1728, 0.5381, 0.2451], ["O", 0.1601, 0.9714, 0.7209], ["O", 0.152, 0.3654, 0.014], ["O", 0.9578, 0.5316, 0.5638], ["O", 0.4788, 0.4691, 0.5555], ["O", 0.7904, 0.7704, 0.5627], ["Al", 0.9826, 0.3646, 0.9822], ["Sc", 0.3848, 0.0883, 0.0801], ["Sc", 0.7522, 0.9617, 0.8142], ["Sc", 0.9877, 0.0925, 0.8728], ["O", 0.995, 0.7284, 0.0948], ["O", 0.5977, 0.0714, 0.8194], ["O", 0.2666, 0.0804, 0.2216], ["Sc", 0.6743, 0.7125, 0.8873], ["O", 0.2235, 0.8618, 0.0532], ["O", 0.7953, 0.3703, 0.7111], ["O", 0.3295, 0.8128, 0.8489], ["O", 0.7468, 0.0701, 0.1731], ["O", 0.8593, 0.7632, 0.8206], ["Sc", 0.9844, 0.3868, 0.6956], ["Al", 0.5014, 0.3253, 0.1295], ["Al", 0.9811, 0.8071, 0.4192], ["Sc", 0.6334, 0.3967, 0.6343], ["O", 0.5059, 0.099, 0.4413], ["O", 0.2216, 0.0692, 0.4784], ["O", 0.448, 0.6078, 0.357], ["O", 0.96, 0.4974, 0.0823], ["O", 0.4634, 0.4713, 0.0736], ["O", 0.6727, 0.3047, 0.17], ["Al", 0.2631, 0.6699, 0.807], ["Al", 0.0648, 0.8682, 0.0773], ["O", 0.6618, 0.3096, 0.4655], ["O", 0.1619, 0.1185, 0.9762], ["Al", 0.4893, 0.2038, 0.838], ["Sc", 0.6425, 0.1851, 0.318], ["Sc", 0.1331, 0.2325, 0.4829], ["Sc", 0.165, 0.9683, 0.3263], ["O", 0.6967, 0.8717, 0.9695], ["Sc", 0.5255, 0.6479, 0.1807], ["O", 0.9626, 0.9684, 0.4225], ["O", 0.5384, 0.2232, 0.9978]]}, "structure_after_r2scan": {"lattice_angstrom": [[11.227, -0.057, 0.078], [-0.057, 10.768, 0.061], [0.078, 0.061, 10.934]], "sites_fractional": [["O", 0.8997, 0.6819, 0.3621], ["Al", 0.8377, 0.6302, 0.5049], ["O", 0.0321, 0.9966, 0.1547], ["O", 0.4549, 0.9186, 0.0211], ["Al", 0.777, 0.4513, 0.8536], ["O", 0.5768, 0.8176, 0.2421], ["Al", 0.3599, 0.7665, 0.0122], ["O", 0.3472, 0.6813, 0.1551], ["O", 0.5258, 0.805, 0.5137], ["Sc", 0.2726, 0.4928, 0.1016], ["O", 0.6532, 0.54, 0.2337], ["Sc", 0.6216, 0.9374, 0.1177], ["O", 0.149, 0.4438, 0.6532], ["Sc", 0.7773, 0.4487, 0.138], ["O", 0.6815, 0.0147, 0.5795], ["O", 0.0337, 0.762, 0.5564], ["O", 0.9449, 0.4795, 0.8489], ["Sc", 0.4863, 0.9362, 0.8277], ["Al", 0.2753, 0.0562, 0.6319], ["O", 0.2861, 0.6058, 0.9473], ["O", 0.2376, 0.2126, 0.6747], ["Al", 0.6557, 0.8465, 0.5901], ["Al", 0.5469, 0.1045, 0.5883], ["O", 0.7692, 0.5782, 0.973], ["Sc", 0.9181, 0.1095, 0.2452], ["O", 0.1058, 0.7948, 0.3033], ["O", 0.0448, 0.9139, 0.921], ["O", 0.4272, 0.0123, 0.654], ["Al", 0.101, 0.6079, 0.5991], ["Sc", 0.9972, 0.5844, 0.2321], ["O", 0.6212, 0.8348, 0.7491], ["O", 0.3682, 0.5909, 0.7206], ["Sc", 0.4809, 0.9143, 0.3663], ["O", 0.8283, 0.0825, 0.9304], ["O", 0.8782, 0.4328, 0.295], ["Sc", 0.4567, 0.5221, 0.8836], ["O", 0.4987, 0.3218, 0.2995], ["Sc", 0.1554, 0.2237, 0.151], ["O", 0.536, 0.2377, 0.6829], ["Sc", 0.8663, 0.0693, 0.535], ["O", 0.3646, 0.0928, 0.869], ["Sc", 0.8374, 0.358, 0.4519], ["Sc", 0.417, 0.6497, 0.5397], ["O", 0.7232, 0.5176, 0.5017], ["O", 0.0801, 0.1932, 0.3209], ["O", 0.5099, 0.0716, 0.2072], ["O", 0.6255, 0.5038, 0.8065], ["Sc", 0.2168, 0.2603, 0.8628], ["Sc", 0.3223, 0.3927, 0.6298], ["O", 0.2891, 0.3238, 0.4571], ["O", 0.3293, 0.2958, 0.1563], ["O", 0.3817, 0.3492, 0.8261], ["O", 0.3185, 0.8656, 0.3578], ["Sc", 0.2597, 0.6859, 0.3217], ["Sc", 0.2194, 0.9592, 0.886], ["O", 0.9028, 0.9926, 0.6954], ["O", 0.9614, 0.244, 0.558], ["O", 0.1137, 0.6783, 0.7574], ["O", 0.799, 0.3378, 0.9687], ["O", 0.8138, 0.1718, 0.3826], ["O", 0.0301, 0.2553, 0.8494], ["O", 0.2393, 0.6332, 0.5083], ["Sc", 0.011, 0.8481, 0.7222], ["Sc", 0.3654, 0.2037, 0.3435], ["O", 0.5109, 0.6908, 0.9682], ["O", 0.9751, 0.2296, 0.0939], ["Sc", 0.5745, 0.4692, 0.3884], ["Sc", 0.7033, 0.1851, 0.0097], ["Sc", 0.9416, 0.6442, 0.939], ["O", 0.1671, 0.5364, 0.2445], ["O", 0.1717, 0.9605, 0.7105], ["O", 0.155, 0.3745, 0.009], ["O", 0.9548, 0.5288, 0.5642], ["O", 0.4826, 0.4738, 0.559], ["O", 0.7841, 0.771, 0.557], ["Al", 0.9871, 0.3649, 0.9802], ["Sc", 0.3827, 0.0819, 0.0755], ["Sc", 0.7668, 0.9576, 0.8212], ["Sc", 0.9946, 0.0955, 0.961], ["O", 0.9991, 0.721, 0.0925], ["O", 0.6053, 0.0794, 0.8546], ["O", 0.2699, 0.0839, 0.2225], ["Sc", 0.676, 0.7093, 0.887], ["O", 0.2293, 0.8616, 0.0503], ["O", 0.7941, 0.3688, 0.7095], ["O", 0.3339, 0.8156, 0.8424], ["O", 0.7458, 0.0734, 0.1705], ["O", 0.8623, 0.7668, 0.822], ["Sc", 0.979, 0.3737, 0.6989], ["Al", 0.4956, 0.3311, 0.1331], ["Al", 0.9852, 0.808, 0.4107], ["Sc", 0.6335, 0.3988, 0.6367], ["O", 0.5021, 0.1021, 0.4337], ["O", 0.2316, 0.0752, 0.4769], ["O", 0.4455, 0.6079, 0.3571], ["O", 0.9542, 0.4918, 0.0798], ["O", 0.4624, 0.4774, 0.071], ["O", 0.6611, 0.3008, 0.1564], ["Al", 0.2606, 0.6724, 0.8033], ["Al", 0.0755, 0.8597, 0.0822], ["O", 0.6584, 0.3048, 0.4682], ["O", 0.1845, 0.1231, 0.9899], ["Al", 0.4826, 0.2061, 0.8386], ["Sc", 0.6415, 0.1845, 0.3101], ["Sc", 0.1352, 0.2364, 0.4911], ["Sc", 0.1685, 0.9766, 0.3295], ["O", 0.7027, 0.863, 0.977], ["Sc", 0.5223, 0.6471, 0.1811], ["O", 0.963, 0.9716, 0.4077], ["O", 0.5117, 0.2306, 0.0005]]}, "run_times": ["r²SCAN and HSE06 on the channel's crystal in our DFT code (8 atoms): 26 s on 16 vCPUs (Intel Xeon).", "melt and quench of the insulator on the channel with PET-MAD, 10 runs (229 atoms): 664 to 1,598 s each on 16 vCPUs (AMD EPYC, Intel Xeon).", "r²SCAN relaxation of the stack in our DFT code, 10 runs (229 atoms): 107 to 351 s each on 16 vCPUs (AMD EPYC, Intel Xeon).", "melt, quench and vibrations of the glass with PET-MAD, on its energy's gradient, 6 runs (110 atoms): 1,768 to 1,846 s each on 4 vCPUs (Intel Xeon).", "r²SCAN relaxation of the glass in our DFT code, 6 runs (110 atoms): 106 to 324 s each on 16 vCPUs (AMD EPYC, Intel Xeon).", "levels of the glass in our DFT code, once with HSE06 and twice with dielectric-dependent PBE0, 6 runs (110 atoms): 231 to 377 s each on 16 vCPUs (AMD EPYC, Intel Xeon)."]}